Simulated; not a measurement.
{"formula": "Re", "space_group": "P6_3/mmc", "property": "relaxed structure and ground state", "method": {"name": "vdW-DF-cx", "program": "VASP 6.6.1", "in_general": "The crystal is relaxed with density functional theory in VASP, a plane-wave PAW code, using vdW-DF-cx, a nonlocal van der Waals functional, with spin. DFT starts from a learned potential's guess (PET-MAD or PET-OMat) where that lies near the starting structure, and from the starting structure too where the guess goes far. A few collinear magnetic orders are tried wherever a moment survives, and the relaxation keeps the starting symmetry unless such an order lowers it. All this is at 0 K, for perfectly ordered crystals, without zero-point energy, spin–orbit coupling or a Hubbard U. VASP gives the energies, forces and stresses, and our own optimiser moves the atoms and the cell, with the stress corrected for the finite cutoff."}, "values": {"volume_Å3_per_atom": 14.62, "density_g_per_cm3": 21.15, "formation_energy_eV_per_atom": 0.0, "band_gap_eV": 0.0, "magnetic_order": "none"}, "structure": {"cell": {"a": 2.756, "c": 4.446}, "sites": [["Re", "2c", "1/3", "2/3", 0.25]], "relaxed_in": "vdW-DF-cx", "starting_structure": "a measured one from the Crystallography Open Database", "before_relaxation": {"space_group": "P6_3/mmc", "cell": {"a": 2.761, "c": 4.458}, "sites": [["Re", "2c", "1/3", "2/3", 0.25]]}}, "measured": ["Measured at an unlisted temperature: a = 2.761 Å and c = 4.458 Å (Wyckoff, Crystal Structures, volume 1, 1963; COD 9008512). The relaxed volume is 0.6% smaller."], "notes_on_the_results": {"notes": ["Relaxed Re: space group P6_3/mmc, 2 atoms in the primitive cell, 14.62 Å³ per atom, 21.15 g/cm³", "Neighbours: Re has 12 Re (6 at 2.73 and 6 at 2.76 Å) [anticuboctahedron].", "Formation energy: 0.000 eV per atom, from hcp Re (space group P6_3/mmc).", "Magnetism: no moments. No lower state came from starting with parallel spins.", "Band gap (vdW-DF-cx): none, so it is a metal. The density of states at the Fermi level, averaged over about 0.1 eV, is 0.80 per eV per atom."]}, "run_times": {"this_calculation": ["VASP, vdW-DF-cx single point, 3 runs (2 atoms, light settings): from 13 s (196 k-points, spin-polarised) to 35 s (1,764 k-points, spin-polarised) on 16 vCPUs, summing to 62 s.", "The learned potential PET-OMat, finite-difference Hessian to precondition DFT's relaxation, 2 runs (2 atoms): 10 to 12 s each on 4 vCPUs (AMD EPYC).", "VASP, vdW-DF-cx relaxation, 2 runs (2 atoms, 3 steps): 41 s (2,025 k-points) and 91 s (4,332 k-points) on 16 vCPUs (AMD EPYC).", "VASP, vdW-DF-cx single point with band energies (2 atoms, 1,764 k-points, bands at 300 k-points): 35 s on 16 vCPUs (AMD EPYC).", "Together these used 63 vCPU-minutes."]}}